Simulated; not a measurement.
{"capacitor": "A film of wurtzite AlN (0001), 8 cation planes thick, at the polar bulk's lattice, between Ni(110) electrodes", "model": "It's a periodic stack at 0 K, which starts as one domain with abrupt, coherent interfaces, though the search may move their outermost anions. One slab of the electrode joins the film's top to the next image's bottom, which shorts the capacitor. The cell's area is 66.6 Å², each plane has 8 of the film's cations, and the electrodes are strained onto it. Unless a change is named, the film starts stoichiometric, in whole bilayers. Polarisation is counted from the flat, layered form's, so it points to the metal-polar face.", "method": "Plane-wave PAW DFT in VASP 6.6.1 at 520 eV, with 3 irreducible k-points, Gaussian smearing of 0.15 eV and collinear spin. For each face the learned potential PET-MAD proposed structures, from a basin-hopping search of the registry and the outermost atoms' places, at one orientation of the electrode. Where it found several low ones, they were ranked by three DFT steps each, in a film of 6 cation planes whose middle was held as in the bulk. The whole stack's atoms and its third cell vector were then relaxed in r²SCAN+rVV10, with PET-MAD proposing the steps. Every other method is a single point on that structure. A barrier is the distance from the Fermi level to the film's band edge, extrapolated to its outermost cations along the straight line of the electrostatic potential at its middle's atoms, whose slope is the field. In a polar (001) fluorite that line is fitted with a tail from each face, which falls to 31% a plane, so its field is the one that the middle would have without the faces' distortions. r²SCAN+rVV10's edges are those of a crystal that repeats the film's middle, on a Γ-centred mesh and without spin–orbit coupling. Each other method's edges are those, moved by its difference from r²SCAN+rVV10 in the bulk. r²SCAN+rVV10, PBEsol, LDA and RPBE, whose gaps are too small, are each self-consistent in the whole stack. The values with HSE06's edges keep r²SCAN+rVV10's potential and Fermi level in the stack. The polarisation is the Berry phase of the crystal that repeats the middle, and the displacement field adds the electrons' response to the film's field, by PBEsol's optical permittivity. A layer's offset is null where it lacks a fifth or more of the bulk's anions. A contact is a pair within 1.2 times the sum of its covalent radii, and isn't a bond where anions lie between two metals.", "known_errors": "These ideal interfaces miss our marks against measured ones, which are rough, oxidised and full of defects. Our 52 barriers with HSE06's edges are a mean of 0.6 eV (28%) off, counting three that we couldn't calculate as wholly wrong, and their changes between electrodes 0.47 eV (94%), with 71% of signs right. In GaN the Fermi level always came out too near the valence band, by up to 1.2 eV. In our own tests, HSE06 in the whole stack differed from its edges alone by a mean of 0.15 eV, and by up to 0.7 (25%). An electrode twice as thick moved two stacks' barriers by up to 0.07 eV (3%), and Quantum ESPRESSO matched VASP's PBEsol barriers to a mean of 0.01 eV (under 1%). The barriers' changes on switching also miss our mark. Eight are a mean of 0.7 eV (130%) from measured ones, which is worse than guessing no change. SrRuO₃'s screening length on BaTiO₃ is 2.1 and 3.4 times two measured ones. An electrode twice as thick moved two stacks' changes by 0.05 eV (14 and 10%). Faces of nearly the same energy can have very different barriers, and the search can miss a lower one. Between HfO₂, Hf₀.₅Zr₀.₅O₂ and ZrO₂ on one electrode, beyond the usual shift between those films, 30% of the barriers differed by over 0.25 eV (14% of their mean), and the worst by 2.5 eV, which can reverse the change on switching. So such a difference may come from the face that was found, and not from the film or electrode.", "numerical_checks": "The relaxation took 4 DFT points, and left a largest force of 0.030 eV/Å. A finer k-mesh moves PBEsol's barriers by up to 0.003 eV (0.1% of its gap), and the voltage across the film from -0.526 to -0.530 V (by 1%).", "the_film's_bulk": {"lattice": "stress-free", "atoms_in_its_cell": 4, "that_cell's_r²SCAN+rVV10_edges_A": [3.101, 3.101, 4.968], "angles_deg": [90.0, 90.0, 120.0], "gaps_eV": {"r²SCAN+rVV10": 4.93, "PBEsol": 4.22, "LDA": 4.32, "RPBE": 4.34, "TASK": 6.01, "HSE06": 5.67}, "the_polar_phase's_r²SCAN+rVV10_polarisation_across_the_film_uC_per_cm2": 135.2, "its_PBEsol_optical_permittivity": 4.7}, "the_electrodes": {"crystal": "fcc Ni", "face": "Ni(110)", "r²SCAN+rVV10_bulk_a_b_c_A": [3.469, 3.469, 3.469], "principal_strains_to_fit_the_film_percent": [1.7, -3.7], "atomic_planes": 7, "atoms_in_its_first_plane": {"Ni": 8}}, "on_switching": {"about": "The downward state is the upward one inverted. Each polarity has its own lowest interfaces, so these include any change in their bonding or registry, which a real electrode may not follow. The effective screening length is ε₀ times the barrier's change over the displacement field's, and is negative where that bonding outweighs the imperfect screening.", "either_electrode": {"electron_barrier_with_the_polarisation_pointing_away_less_towards_it_eV": {"r²SCAN+rVV10": 0.68, "PBEsol": 0.53, "LDA": 0.54, "RPBE": 0.55, "the_methods_agree_in_sign": "yes", "PBEsol_on_a_finer_k-mesh": 0.53}, "r²SCAN+rVV10_effective_screening_length_A": 0.023}}, "polarised_upwards": {"outcome": "It stays polar, with 99% of the bulk's polarisation across its middle.", "between_the_outermost_cation_planes_A": 17.41, "barriers_at_the_bottom_and_top_eV": {"HSE06's edges on r²SCAN+rVV10's line-up": {"for_electrons": [3.49, 2.81], "for_holes": [2.17, 2.84]}, "r²SCAN+rVV10": {"for_electrons": [3.39, 2.71], "for_holes": [1.52, 2.2]}, "PBEsol": {"for_electrons": [2.85, 2.33], "for_holes": [1.35, 1.87]}, "LDA": {"for_electrons": [2.97, 2.43], "for_holes": [1.33, 1.87]}, "RPBE": {"for_electrons": [2.94, 2.39], "for_holes": [1.38, 1.93]}, "PBEsol_on_a_finer_k-mesh": {"for_electrons": [2.86, 2.33], "for_holes": [1.34, 1.87]}}, "upward_field_in_the_film_MV_per_cm": {"r²SCAN+rVV10": -3.9, "PBEsol": -3.0, "LDA": -3.1, "RPBE": -3.1}, "r²SCAN+rVV10_in_the_middle": {"upward_polarisation_of_its_structure_at_no_field_uC_per_cm2": 133.4, "upward_displacement_field_uC_per_cm2": 131.8, "strain_across_the_film_percent": -0.1}, "r²SCAN+rVV10_cation_planes_from_the_bottom": {"height_A": [0.0, 2.48, 4.96, 7.44, 9.92, 12.4, 14.89, 17.41], "cations'_offset_above_their_layer's_anions_A": [0.56, 0.57, 0.58, 0.58, 0.58, 0.58, 0.58, 0.62], "that_offset_in_the_bulk_A": [0.59, 0.59, 0.59, 0.59, 0.59, 0.59, 0.59, 0.59], "states_at_the_Fermi_level_per_eV_and_cation": [0.0068, 0.0008, 8.7e-05, 1.8e-05, 6.3e-05, 0.00045, 0.0052, 0.015], "cations'_mean_Bader_charge_e": [2.39, 2.4, 2.4, 2.4, 2.4, 2.4, 2.4, 2.28]}, "r²SCAN+rVV10_interfaces": {"bottom": {"outermost_cations_to_the_electrode's_first_plane_A": 2.31, "that_plane's_buckling_A": 0.22, "outermost_non-metals'_heights_beyond_those_cations_A": {"N": [0.49, 0.52, 0.53, 0.54, 0.55, 0.58, 0.62, 0.64]}, "contacts_from_the_film_to_the_electrode": [{"pair": "N–Ni", "per_nm2": 13.5, "shortest_and_mean_A": [1.89, 2.01]}, {"pair": "Al–Ni", "per_nm2": 15.0, "shortest_and_mean_A": [2.47, 2.69]}], "Bader_charge_of_the_electrode's_nearer_half_e_per_nm2": 3.08, "outermost_non-metals'_mean_Bader_charges_e": {"N": -2.1}, "mean_moment_in_the_electrode's_first_plane_muB": 0.83, "search": "PET-MAD relaxed 192 structures, and DFT tried 4. In J/m² over the chosen one they had 0.01, 0.00, 0.00, 0.56 in r²SCAN+rVV10, roughly, and -0.04, 0.00, 0.01, 0.40 on PET-MAD."}, "top": {"outermost_cations_to_the_electrode's_first_plane_A": 2.05, "that_plane's_buckling_A": 0.28, "outermost_non-metals'_heights_beyond_those_cations_A": {"N": [-0.68, -0.66, -0.65, -0.64, -0.64, -0.63, -0.53, -0.49]}, "contacts_from_the_film_to_the_electrode": [{"pair": "Al–Ni", "per_nm2": 24.0, "shortest_and_mean_A": [2.31, 2.58]}], "Bader_charge_of_the_electrode's_nearer_half_e_per_nm2": -5.66, "outermost_non-metals'_mean_Bader_charges_e": {"N": -2.36}, "mean_moment_in_the_electrode's_first_plane_muB": 0.52, "search": "PET-MAD relaxed 192 structures, and DFT tried 4. In J/m² over the chosen one they had 0.00, 0.08, 0.54, 0.64 in r²SCAN+rVV10, roughly, and 0.00, 0.07, 0.44, 0.52 on PET-MAD."}}, "r²SCAN+rVV10_structure": {"formula": "N64Al64Ni56", "cell_A": [[-1.55, 8.056, 0.0], [-7.752, -2.685, 0.0], [0.103, -4.151, 29.146]], "only_these_atoms_are_printed": "those from 0.7 Å inside the outermost cations' planes to 3.7 Å outside", "atoms_x_y_z_A": "Ni -4.99 1.98 -3.62; Ni -8.16 2.93 -3.61; Ni -3.72 6.64 -3.60; Ni -4.32 4.32 -3.58; Ni -7.56 5.28 -3.58; Ni -1.01 3.23 -3.57; Ni -5.52 -0.41 -3.56; Ni -1.62 0.91 -3.44; Ni -3.04 2.71 -2.39; Ni -6.24 3.64 -2.38; Ni -1.76 7.15 -2.38; Ni -6.93 1.19 -2.34; Ni -5.55 6.10 -2.32; Ni -3.79 0.47 -2.30; Ni -2.24 4.88 -2.22; Ni -7.27 -1.27 -2.18; N -3.03 3.59 -0.64; N -1.59 6.23 -0.62; N -1.50 0.87 -0.58; N -7.66 0.89 -0.55; N -4.55 0.88 -0.54; N -4.72 6.25 -0.53; N -6.23 -1.78 -0.52; N -6.19 3.57 -0.49; Al -1.47 2.67 -0.06; Al -4.61 2.68 -0.05; Al -7.75 2.67 -0.04; Al -3.17 5.38 0.01; Al -6.11 -0.01 0.02; Al -3.03 -0.03 0.04; Al -6.25 5.36 0.04; Al -9.29 5.34 0.04; N -6.17 5.32 16.72; N -3.07 5.37 16.74; N -4.60 2.65 16.76; N -1.56 8.04 16.76; N -3.10 -0.01 16.77; N -7.69 2.68 16.78; N -6.18 -0.04 16.88; N -1.52 2.72 16.92; Al -6.16 -1.89 17.31; Al -4.64 6.22 17.31; Al -1.53 6.25 17.35; Al -1.53 0.88 17.37; Al -6.15 3.55 17.43; Al -4.60 0.89 17.46; Al -3.15 3.63 17.47; Al -7.69 0.96 17.55; Ni -1.65 3.04 19.31; Ni -6.19 -0.46 19.32; Ni -8.31 5.14 19.43; Ni -5.60 1.91 19.45; Ni -4.97 4.23 19.47; Ni -1.08 5.45 19.51; Ni -2.30 0.73 19.56; Ni -4.41 6.51 19.59; Ni -3.64 2.49 20.55; Ni -7.51 1.13 20.56; Ni -6.39 5.87 20.57; Ni -0.33 1.43 20.57; Ni -4.27 0.16 20.58; Ni -3.02 4.81 20.60; Ni -6.92 3.52 20.61; Ni -2.45 7.14 20.64"}}, "run_times": ["r²SCAN+rVV10 relaxation of the film's bulk crystal in VASP (4 atoms): 126 s on 32 vCPUs (AMD EPYC).", "r²SCAN+rVV10, PBEsol, LDA, RPBE, TASK band edges of the film's bulk crystal in VASP (4 atoms): 22 s on 32 vCPUs (AMD EPYC).", "HSE06 band edges of the film's bulk crystal in VASP (4 atoms): 49 s on 32 vCPUs (AMD EPYC).", "r²SCAN+rVV10 Berry phases and PBEsol optical permittivity of the film's bulk crystal in VASP (4 atoms): 206 s on 32 vCPUs (Intel Xeon).", "r²SCAN+rVV10 relaxation of an electrode's bulk crystal in VASP (4 atoms): 412 s on 16 vCPUs (AMD EPYC).", "search for an interface's structure with the learned potential PET-MAD, 2 runs (120 atoms): 498 to 532 s each on 32 vCPUs (Intel Xeon).", "first relaxation of a capacitor with the learned potential PET-MAD, 8 runs (152 to 184 atoms): 16 to 26 s each on 8 vCPUs (AMD EPYC).", "r²SCAN+rVV10 relaxation of a capacitor in VASP, with steps from PET-MAD, 8 runs (152 to 184 atoms): 4,199 to 6,936 s each on 32 vCPUs (AMD EPYC, Intel Xeon).", "r²SCAN+rVV10 single point of a capacitor in VASP, with Bader charges by critic2 (184 atoms): 4,537 s on 32 vCPUs (AMD EPYC).", "PBEsol, LDA, RPBE single points of a capacitor in VASP (184 atoms): 4,317 s on 32 vCPUs (Intel Xeon).", "PBEsol single point of a capacitor in VASP (184 atoms): 3,981 s on 32 vCPUs (Intel Xeon).", "single points of a capacitor in VASP, with no result: 4,465 s on 32 vCPUs (AMD EPYC).", "r²SCAN+rVV10 band edges and Berry phase of a crystal that repeats the film's middle in VASP (4 atoms): 49 s on 32 vCPUs (AMD EPYC)."]}